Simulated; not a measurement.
{"formula": "CoPt(NH3)4(C2O4)2·4H2O", "space_group": "I222", "property": "electric field gradients and quadrupole couplings", "method": {"name": "r²SCAN+U+rVV10 (U = 2.3 eV on Co)", "program": "dft", "known_error": "In our tests on 74 crystals, none a known magnet or with a U, 83 quadrupole couplings lay typically 10% from the measured ones, but small ones can be far off, and in four salts with nearly degenerate d orbitals Fe's Mössbauer splittings were mostly 1.6 to 3 times too large."}, "notes": ["The gradients are for atoms at rest. Vzz is the tensor's principal value of largest size. A coupling is the size of eQVzz/h, for the isotope's tabulated quadrupole moment Q (Stone, IAEA, INDC(NDS)-0833, 2021). A site's number counts its element's sites in the structure's order.", "Spin–orbit coupling is left out, which can move the gradients at and beside Pt. In our tests it moved some heavy elements' by next to nothing, and Bi's in Bi₂Se₃ by over half.", "The gradients are those of the magnetic state, whose order, uneven filling of the orbitals or slight distortion can give a site a gradient or an asymmetry that the structure's symmetry forbids. Where it makes a site's atoms differ, the largest is given. An NQR line leaves out the hyperfine field of that order, which would split it.", "Our tests had no ²H, and no ¹⁴N in a molecule. Where water or a CH₃, NH₃ or NH₄ group turns, a measured coupling is an average, and can be far smaller.", "The remaining notes are on the crystal's structure and ground state.", "In our tests on oxides, the gap in r²SCAN with a U missed measured ones by 0.5 eV on average, and was about as often too wide as too narrow.", "With spin–orbit coupling a gap in r²SCAN+U+rVV10 is usually too narrow, so it needn't be nearer the real one than the gap without.", "r²SCAN+U+rVV10 can choose the wrong magnetic order, or give one to a crystal that really has none."], "caution": "The crystal's structure or ground state is in some doubt; see the notes after the results.", "structure": {"cell": {"a": 7.085, "b": 7.077, "c": 15.076}, "sites": [["N", "8k", 0.2074, 0.0025, 0.405], ["H", "8k", 0.0056, 0.3895, 0.3138], ["H", "8k", 0.1395, 0.4983, 0.5541], ["H", "8k", 0.1491, 0.0182, 0.3434], ["H", "8k", 0.2007, 0.387, 0.9125], ["H", "8k", 0.2124, 0.3821, 0.0959], ["Co", "2a", 0, 0, 0], ["Pt", "2c", 0, 0, 0.5], ["C", "8k", 0.0061, 0.11, 0.1821], ["O", "4e", 0.2834, 0, 0], ["O", "4j", 0, 0.5, 0.3533], ["O", "8k", 0.0039, 0.1899, 0.1068], ["O", "8k", 0.0176, 0.1884, 0.2555]], "relaxed_in": "r²SCAN+U+rVV10 (U = 2.3 eV on Co)", "starting_structure": "a calculated one from the Open Quantum Materials Database"}, "values": {"sites": {"N": {"Vzz_1e21_V_per_m2": -2.22, "asymmetry": 0.28, "isotope": "14N", "quadrupole_coupling_size_MHz": 1.1, "highest_NQR_line_MHz": 0.899}, "H1": {"Vzz_1e21_V_per_m2": 3.24, "asymmetry": 0.13, "isotope": "2H", "quadrupole_coupling_size_MHz": 0.224, "highest_NQR_line_MHz": 0.175}, "H2": {"Vzz_1e21_V_per_m2": 3.23, "asymmetry": 0.16, "isotope": "2H", "quadrupole_coupling_size_MHz": 0.223, "highest_NQR_line_MHz": 0.176}, "H3": {"Vzz_1e21_V_per_m2": 3.14, "asymmetry": 0.01, "isotope": "2H", "quadrupole_coupling_size_MHz": 0.217, "highest_NQR_line_MHz": 0.163}, "H4": {"Vzz_1e21_V_per_m2": 3.18, "asymmetry": 0.06, "isotope": "2H", "quadrupole_coupling_size_MHz": 0.22, "highest_NQR_line_MHz": 0.168}, "H5": {"Vzz_1e21_V_per_m2": 3.16, "asymmetry": 0.06, "isotope": "2H", "quadrupole_coupling_size_MHz": 0.218, "highest_NQR_line_MHz": 0.167}, "Co": {"Vzz_1e21_V_per_m2": -10.6, "asymmetry": 0.17, "Vzz_axis": "along c", "isotope": "59Co", "quadrupole_coupling_size_MHz": 108, "highest_NQR_line_MHz": 23.1}, "Pt": {"Vzz_1e21_V_per_m2": null}, "C": {"Vzz_1e21_V_per_m2": 3.71, "asymmetry": 0.31}, "O1": {"Vzz_1e21_V_per_m2": -13.6, "asymmetry": 0.72, "isotope": "17O", "quadrupole_coupling_size_MHz": 8.43, "highest_NQR_line_MHz": 2.33}, "O2": {"Vzz_1e21_V_per_m2": -12.1, "asymmetry": 0.74, "isotope": "17O", "quadrupole_coupling_size_MHz": 7.51, "highest_NQR_line_MHz": 2.08}, "O3": {"Vzz_1e21_V_per_m2": -11.1, "asymmetry": 0.73, "isotope": "17O", "quadrupole_coupling_size_MHz": 6.89, "highest_NQR_line_MHz": 1.91}, "O4": {"Vzz_1e21_V_per_m2": -13.6, "asymmetry": 0.34, "isotope": "17O", "quadrupole_coupling_size_MHz": 8.45, "highest_NQR_line_MHz": 2.48}}}, "ground_state": {"method": "r²SCAN+U+rVV10", "program": "dft", "energy_above_hull_meV_per_atom": 47, "magnetic_order": "ferromagnetic", "kind_of_order_is_decided_in_this_method": false}, "notes_on_the_results": {"notes": ["In 10²¹ V/m², Vzz comes out as +21.9 (asymmetry 0.10) at Pt. That isn't given as a value, since it's what is left of large parts that cancel, on which our codes have disagreed.", "By Löwdin's projections, Co's d orbitals hold 7.23 electrons, and dxy + dx²−y² − (dxz + dyz)/2 − dz² is −0.38, with z along the axis of Vzz. These counts move charge from anions to cations, so they compare only between sites with like neighbours, and to about 0.03 electron. A positive imbalance makes Vzz more positive, but uneven p orbitals, which aren't counted, often outweigh it.", "The remaining notes are on the crystal's structure and ground state.", "The magnetic order is undecided, since the lowest states are too close to rank with confidence. The spins lie 7.1 Å or more apart and hardly couple, so they would be paramagnetic at all but the lowest temperatures.", "The electrons with a U may settle in several states, and this is the lowest that a search found in this cell."]}, "run_times": {"this_property": ["r²SCAN+U+rVV10 single point with electric field gradients (42 atoms, 128 k-points, spin-polarised): 52 s on 16 vCPUs (AMD EPYC).", "r²SCAN+U+rVV10 single point (42 atoms, 128 k-points, spin-polarised): 87 s on 16 vCPUs (AMD EPYC).", "Together these used 37 vCPU-minutes."]}}